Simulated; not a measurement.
{"formula": "PuI2Br6", "space_group": "C2/c", "property": "Bader charges", "method": {"name": "r²SCAN+rVV10, with Bader's analysis of the density", "program": "our DFT code", "known_error": "In our tests on over 100 crystals, our DFT code's and VASP's mean charges of an element differed by 0.01 e in the median, and by about 0.3 e at most, in perchlorates, where our DFT code's match a calculation with all the electrons."}, "notes": ["Sites are numbered by element in the order of the structure's list, and are given only where an element's atoms differ by 0.05 e or more.", "A Bader charge is not an oxidation state: in a salt it's usually smaller, and in an alloy it also counts how the atoms share the space.", "Our own script averages the atoms' charges, and gives any maximum of the density on a bond between two like atoms of a non-metal or metalloid to those atoms.", "The values leave out spin–orbit coupling.", "The remaining notes are on the crystal's structure and ground state.", "A partly filled 5f shell has several states in r²SCAN, and a calculation can end in one that is up to 0.1 eV per atom above the lowest, with another gap and another ranking of the magnetic orders.", "r²SCAN puts the filled 5f levels of plutonium too high and the empty ones too low, so the real gap may be much wider than r²SCAN's, as it was by 1.5 to 2 eV in our tests of three dioxides.", "r²SCAN+rVV10 can choose the wrong magnetic order, or give one to a crystal that really has none."], "caution": "The crystal's structure or ground state is in some doubt; see the notes after the results.", "values": {"mean_charges_e": {"Pu": 2.04, "I": 0.25, "Br": -0.42}, "charges_of_unlike_sites_e": {"Br1": -0.56, "Br2": -0.49, "Br3": -0.22}, "mean_basin_volumes_Å3": {"Pu": 19.8, "I": 42.4, "Br": 38.7}}, "structure": {"cell": {"a": 13.929, "b": 12.872, "c": 7.756, "beta": 99.18}, "sites": [["Pu", "4e", 0, 0.082, 0.25], ["I", "8f", 0.1368, 0.4993, 0.1632], ["Br", "8f", 0.1056, 0.0731, 0.9656], ["Br", "8f", 0.1219, 0.2225, 0.4075], ["Br", "8f", 0.134, 0.353, 0.9096]], "relaxed_in": "r²SCAN+rVV10", "starting_structure": "a calculated one from the Alexandria database"}, "ground_state": {"method": "r²SCAN+rVV10", "program": "our DFT code", "energy_above_hull_meV_per_atom": 53, "magnetic_order": "ferromagnetic", "kind_of_order_is_decided_in_this_method": false}, "notes_on_the_results": {"notes": ["The remaining notes are on the crystal's structure and ground state.", "The ground state's moments on plutonium are the spins alone, without the orbital moments that spin–orbit coupling brings. The real moments on plutonium, and their order, may be quite different, or they may vanish.", "The magnetic order is undecided, since the lowest states are too close to rank with confidence."]}, "run_times": {"this_property": ["Our DFT code, r²SCAN+rVV10 single point with Bader charges (18 atoms, 160 k-points, spin-polarised): 4.8 min on 16 vCPUs (Intel Xeon)."]}}